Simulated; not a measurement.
{"material": "Fm-3m Al(111) on Fd-3m LiZn(111)", "family": "joints between two conductors", "design": {"substrate": "LiZn", "film": "Al", "fit": 1}, "method": "One abrupt interface between two stoichiometric slabs in vacuum, at 0 K, with the film strained to the substrate. Indices are on the axes of each space group's standard setting. Each crystal was relaxed beforehand in r²SCAN+rVV10 in VASP. The learned potential PET-MAD ranked its faces and endings, and with D3 chose the arrangement, and but for magnetic metals and some other magnets set the film's thinning and inner displacements and each slab's far face, which DFT holds as they are. r²SCAN+rVV10 in our DFT code (PAW, 480 eV, dipole correction) relaxed up to 6 Å on each side of the interface, and the same atoms of each slab alone, for up to three pairs of endings. The values are those of the pair with the highest work of separation less the cost of its two cuts, which is the potential's less what the bare slabs gain in DFT.", "check_against_measurements": {"summary": "The works were compared with published values for 30 pairs. The 6 pairs of solid elements, whose values rest on estimated surface energies, were 0.27 J/m² off (root mean square), but the 24 of a metal on a carbide, nitride or boride, mostly measured as liquid drops and then raised by 28% (the median by which the solid metals' calculated surface energies exceed their liquids' measured surface tensions), were 1.3 J/m² too high on average, and their differences hardly beat predicting none (1.15 against 1.26 J/m²). The work functions of 41 faces, nearly all of elements, were 0.31 eV off, and 0.11 eV too low on average. Works between other compounds, and the distance, are unchecked. About a fifth of the library was added after this comparison: most of its magnets, ordered alloys and semimetals, every crystal of over 24 atoms, and those with Pr, Nd or a noble gas.", "properties": {"work of separation": {"bar": "missed, with an error in a change of 1.18 J/m², against a bar of 0.45 and 1.44 for predicting no change", "least_change_taken_as_resolved": "1.45 J/m²"}, "contact potential": {"bar": "missed, with an error in a change of 0.41 eV, against a bar of 0.30 and 0.82 for predicting no change", "least_change_taken_as_resolved": "0.45 eV"}}}, "warnings": ["Nothing tests how far the two crystals would react in time, or whether this interface could be grown. Other faces, endings or oxygen contents can give very different values."], "substrate": {"formula": "LiZn", "space_group": "Fd-3m", "lattice_lengths_A": [6.076, 6.076, 6.076], "face": "(111)", "cells_in_the_ending": 1, "outer_planes_before_relaxing": "Li, Zn at 0.9 Å, Zn at 1.8 Å, Li at 2.6 Å", "on_the_relaxed_bare_face": "each element's outermost atom lies at a depth of 0.0 Å for Li and 1.2 Å for Zn", "bare_work_function_eV": 2.97}, "film": {"formula": "Al", "space_group": "Fm-3m", "lattice_lengths_A": [3.978, 3.978, 3.978], "face": "(111)", "cells_in_the_ending": 1, "outer_planes_before_relaxing": "Al, Al at 2.3 Å", "note": "The lattice lengths are the unstrained crystal's, and the bare levels the strained film's.", "bare_work_function_eV": 4.12}, "fit": "7 cells of Al(111) on 3 of LiZn(111), with [2-31] along [1-21], in 48.0 Å² and 90 atoms; the film is strained by +0.0% and +0.0% in the plane and +0.1% along its normal", "values": {"work_of_separation_J_per_m2": 1.27, "shortest_distance_across_A": 2.56, "contact_potential_eV": 1.15}, "standard_errors": {}, "definitions": {"work_of_separation_J_per_m2": "The energy to part the interface into two relaxed slabs, with the film still strained.", "shortest_distance_across_A": "The shortest distance between an atom of the substrate and one of the film.", "contact_potential_eV": "The film's work function less the substrate's, on the bare faces that join."}, "search": ["the learned potential PET-MAD, with D3's dispersion, relaxed 32 placings, and has a work of separation of 1.45 J/m² for this one", "LiZn ends, before relaxing and in one cell of its face, in Li, Zn at 0.9 Å, Zn at 1.8 Å, Li at 2.6 Å"], "other_endings": [], "bonding": "shortest distance across 2.56 Å (Al–Li, the film's atom first); contacts within 1.17 times their covalent radii and 0.7 Å of both atoms' shortest: Al–Li 12.5 per nm² at 2.56–2.63 Å, Al–Zn 8.3 per nm² at 2.73–2.76 Å", "structure": {"cell_A": [[0.0, 7.442, 0.0], [-6.445, -3.721, 0.0], [0.0, 0.0, 40.32]], "symbols": "Li Zn Zn Li Li Zn Zn Li Li Zn Zn Li Li Zn Zn Li Li Zn Zn Li Li Zn Zn Li Li Zn Zn Li Li Zn Zn Li Li Zn Zn Li Li Zn Zn Li Li Zn Zn Li Li Zn Zn Li Al Al Al Al Al Al Al Al Al Al Al Al Al Al Al Al Al Al Al Al Al Al Al Al Al Al Al Al Al Al Al Al Al Al Al Al Al Al Al Al Al Al", "substrate_atoms": 48, "positions_from_the_learned_potential_A": [[-4.3, 0.01, 6.99], [-2.15, 1.24, 8.18], [-4.3, 2.48, 8.65], [-4.3, 0.0, 9.66], [-2.15, 1.24, 10.67], [-4.3, 2.48, 11.38], [-4.3, 0.0, 12.28], [-2.15, 1.24, 13.16], [-4.3, 2.48, 14.03], [-4.3, 0.0, 14.91], [-2.15, 1.24, 15.67], [-4.27, 2.42, 16.77], [-4.38, -0.12, 17.42], [-2.16, 1.24, 18.14], [-4.63, 2.64, 19.46], [-2.18, 3.2, 19.77], [-6.44, -3.72, 6.99], [-4.3, -2.48, 8.18], [-0.0, 2.48, 8.65], [-6.44, -3.72, 9.66], [-4.29, -2.48, 10.67], [-0.0, 2.48, 11.38], [0.0, 0.0, 12.28], [-4.3, -2.48, 13.16], [0.0, 2.48, 14.03], [0.0, 0.0, 14.91], [-4.3, -2.48, 15.78], [-0.07, 2.49, 16.77], [-6.31, 3.71, 17.41], [-4.31, -2.48, 18.55], [-6.16, -1.04, 19.45], [-3.86, 0.24, 19.77], [-2.15, 3.73, 6.99], [-0.0, 4.96, 8.18], [-2.15, -1.24, 8.65], [-2.15, 3.72, 9.66], [-6.44, 1.24, 10.67], [-2.15, -1.24, 11.38], [-2.15, 3.72, 12.28], [-6.44, 1.24, 13.16], [-2.15, 6.2, 14.03], [-2.15, 3.72, 14.91], [-0.0, 4.96, 15.76], [-2.11, -1.18, 16.76], [-2.21, 3.86, 17.42], [-0.01, 4.96, 18.35], [-2.14, 5.85, 19.45], [-0.45, 0.27, 19.77], [-4.93, 0.72, 33.33], [-6.16, -0.35, 31.01], [-0.03, 4.97, 28.72], [-4.94, 0.72, 26.42], [-6.18, -0.32, 24.09], [-0.02, 4.95, 21.06], [-2.17, 1.25, 33.33], [-3.4, 0.19, 31.01], [-3.71, 1.78, 28.72], [-2.18, 1.25, 26.42], [-3.41, 0.19, 24.14], [-3.69, 1.81, 21.85], [-3.09, -1.41, 33.33], [-4.32, -2.47, 31.01], [-4.63, -0.88, 28.72], [-3.1, -1.41, 26.42], [-4.32, -2.47, 24.17], [-4.7, -0.92, 21.89], [-5.85, -1.94, 33.33], [-0.64, 0.72, 31.01], [-0.95, 2.31, 28.72], [-5.86, -1.94, 26.42], [-0.64, 0.7, 24.14], [-0.92, 2.27, 21.85], [-0.33, 6.57, 33.33], [-1.56, 5.5, 31.01], [-1.87, -0.34, 28.72], [-0.34, 6.57, 26.42], [-1.53, 5.51, 24.09], [-1.91, -0.36, 21.84], [-1.25, 3.91, 33.33], [-2.48, 2.84, 31.01], [-2.79, 4.44, 28.72], [-1.26, 3.91, 26.42], [-2.47, 2.85, 24.14], [-2.78, 4.5, 21.88], [-4.01, 3.38, 33.33], [-5.24, 2.31, 31.01], [-5.55, 3.91, 28.72], [-4.02, 3.38, 26.42], [-5.25, 2.28, 24.1], [-5.5, 3.85, 21.9]], "relaxed_positions_A": [[-4.3, 0.01, 6.99], [-2.15, 1.24, 8.18], [-4.3, 2.48, 8.65], [-4.3, 0.0, 9.66], [-2.15, 1.24, 10.67], [-4.3, 2.48, 11.38], [-4.3, 0.0, 12.28], [-2.15, 1.24, 13.16], [-4.3, 2.48, 14.03], [-4.3, 0.0, 14.91], [-2.15, 1.24, 15.68], [-4.25, 2.42, 16.77], [-4.39, -0.1, 17.43], [-2.16, 1.24, 18.18], [-4.63, 2.66, 19.48], [-2.17, 3.23, 19.8], [-6.44, -3.72, 6.99], [-4.3, -2.48, 8.18], [-0.0, 2.48, 8.65], [-6.44, -3.72, 9.66], [-4.29, -2.48, 10.67], [0.0, 2.48, 11.38], [0.0, 0.0, 12.28], [-4.3, -2.48, 13.16], [0.0, 2.48, 14.03], [0.0, 0.0, 14.91], [-4.3, -2.48, 15.79], [-0.08, 2.47, 16.77], [-6.32, 3.69, 17.43], [-4.31, -2.48, 18.49], [-6.16, -1.06, 19.48], [-3.88, 0.24, 19.81], [-2.15, 3.73, 6.99], [-0.0, 4.96, 8.18], [-2.15, -1.24, 8.65], [-2.15, 3.72, 9.66], [-6.44, 1.24, 10.67], [-2.15, -1.24, 11.38], [-2.15, 3.72, 12.28], [-6.44, 1.24, 13.16], [-2.15, 6.2, 14.03], [-2.15, 3.72, 14.91], [-0.0, 4.96, 15.79], [-2.13, -1.17, 16.77], [-2.2, 3.85, 17.42], [-0.01, 4.96, 18.4], [-2.15, 5.85, 19.47], [-0.45, 0.26, 19.81], [-4.93, 0.71, 33.45], [-6.17, -0.36, 31.13], [-0.03, 4.96, 28.83], [-4.94, 0.71, 26.53], [-6.18, -0.34, 24.17], [-0.02, 4.96, 21.15], [-2.17, 1.24, 33.45], [-3.4, 0.17, 31.13], [-3.71, 1.77, 28.83], [-2.18, 1.24, 26.53], [-3.41, 0.18, 24.22], [-3.69, 1.82, 21.9], [-3.09, -1.42, 33.45], [-4.33, -2.49, 31.13], [-4.63, -0.89, 28.83], [-3.1, -1.42, 26.53], [-4.32, -2.49, 24.25], [-4.69, -0.89, 21.97], [-5.85, -1.95, 33.45], [-0.64, 0.7, 31.13], [-0.95, 2.3, 28.83], [-5.86, -1.95, 26.53], [-0.64, 0.7, 24.22], [-0.92, 2.28, 21.9], [-0.33, 6.55, 33.45], [-1.56, 5.49, 31.13], [-1.87, -0.36, 28.83], [-0.34, 6.55, 26.53], [-1.54, 5.49, 24.17], [-1.9, -0.36, 21.9], [-1.25, 3.89, 33.45], [-2.48, 2.83, 31.13], [-2.79, 4.43, 28.83], [-1.26, 3.89, 26.53], [-2.48, 2.84, 24.22], [-2.78, 4.5, 21.95], [-4.01, 3.36, 33.45], [-5.25, 2.3, 31.13], [-5.55, 3.89, 28.83], [-4.02, 3.36, 26.53], [-5.25, 2.28, 24.17], [-5.5, 3.87, 21.96]], "largest_force_eV_per_A": 0.014}, "run_times": ["structure search with the learned potential PET-MAD and D3 (90 atoms): 162 s on 16 vCPUs (AMD EPYC).", "r²SCAN+rVV10 relaxation of a slab in our DFT code, 3 runs (42 to 90 atoms): 28 to 166 s each on 16 vCPUs (AMD EPYC).", "r²SCAN+rVV10 single point of a slab in our DFT code, 3 runs (42 to 90 atoms): 34 to 120 s each on 16 vCPUs (AMD EPYC, Intel Xeon)."]}